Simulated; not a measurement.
{"formula": "TiFe6Ga6", "space_group": "Immm", "property": "magnetocrystalline anisotropy and orbital moments", "method": {"name": "r²SCAN with spin–orbit coupling, in the projected form, by second variation, summed by tetrahedra, without the spins' canting", "program": "dft", "known_error": "On 20 ferromagnetic metals in our tests, given their measured structures and orders, it had the measured easy direction for 16 and the anisotropy constant within a factor of two for 10, but another order can reverse its sign. r²SCAN has no unique form for spins that can tilt. On 60 random magnets with small cells, in the DFT code but with smearing, older PAW data and coarser k-meshes, the spin–orbit part in its multicollinear form, which we trust less, differed from the projected form's by a median of 21%, and had the other sign for 6."}, "notes": ["The anisotropy field is 2K/M, the magnetic hardness is √(K/μ₀M²), and the bound on the energy product is for a coercivity as large as that field.", "The anisotropy is for 0 K, and includes the dipolar energy. We haven't tested the orbital moments against measurements.", "An element's sites are numbered as they come in the structure.", "The remaining notes are on the crystal's structure and ground state.", "r²SCAN can give a metal moments that are too large, or that the real one lacks, and can choose the wrong order."], "structure": {"cell": {"a": 4.955, "b": 8.415, "c": 8.537}, "sites": [["Ti", "2a", 0, 0, 0], ["Fe", "4h", 0, 0.2555, 0.5], ["Fe", "8k", 0.25, 0.25, 0.25], ["Ga", "4g", 0, 0.3203, 0], ["Ga", "4i", 0, 0, 0.3378], ["Ga", "4j", 0.5, 0, 0.172]], "relaxed_in": "r²SCAN", "starting_structure": "a calculated one, made by putting other elements into a structure from the Materials Project or the Crystallography Open Database and relaxing it with the learned potential PET-OMat"}, "values": {"anisotropy_constant_MJ_per_m3": 0.074, "anisotropy_energy_meV_per_magnetic_atom": 0.014, "easy_axis": "a", "hard_axis": "c", "direction_is_clear_of_the_k_point_error": true, "anisotropy_field_T": 0.21, "magnetic_hardness_parameter": 0.34, "bound_on_the_energy_product_kJ_per_m3": 114, "spin_magnetisation_T": 0.9, "orbital_moments_μB": {"spins along a": {"Ti": -0.015, "Fe1": 0.059, "Fe2": 0.057, "Ga1": -0.002, "Ga2": -0.003, "Ga3": -0.002}, "spins along b": {"Ti": -0.011, "Fe1": 0.051, "Fe2": 0.05, "Ga1": -0.002, "Ga2": 0.0, "Ga3": 0.001}}}, "ground_state": {"method": "r²SCAN", "program": "dft", "energy_above_hull_meV_per_atom": 0, "magnetic_order": "ferromagnetic"}, "notes_on_the_results": {"notes": ["Spin–orbit coupling is added to the collinear state by second variation. In r²SCAN the spin moments within atomic spheres are Ti −0.09, Fe1 2.49, Fe2 2.49, Ga1 −0.07, Ga2 −0.08, Ga3 −0.08 μB.", "The easiest direction is a. Spins along b cost 0.0137 meV per magnetic atom more, and along c, the hardest, 0.0294. The barrier between the first two is K = 0.074 MJ/m³, to within about 0.012 from the k-points and how they are summed.", "In meV per magnetic atom, the energy along b less that along a is made of −0.043 from spin–orbit coupling in second variation with smearing, +0.001 from removing the smearing and +0.055 from the dipolar fields between the atoms (without a sample's shape). Half the change in each element's spin–orbit energy is Ti +0.007, Fe −0.077, Ga +0.028. That splits what two elements cause together equally between them, and would add up to the first part if second order were exact.", "Orbital moments are means over a site's atoms, projected on orthogonalised (Löwdin) atomic orbitals, in second variation, and positive where parallel to the atom's spin.", "The dipolar part is summed over the spin density of the run without spin–orbit coupling. It leaves out each atom's field on itself, taking an atom to be all the points that lie nearest to it. With touching spheres as the atoms, it would be +0.054 meV per magnetic atom, in place of +0.055.", "In its projected form, r²SCAN sees the spin density only along the direction that is being tested, so a tilt of the spins away from that direction has no exchange field. Symmetry lets the spins cant when they lie along some of these directions. The projected form leaves out the energy of that canting, which can exceed the whole anisotropy, and reverse its sign.", "The finest k-mesh has 2,880 points. The directions' energies are summed on it by tetrahedra, which have no smearing but converge more slowly with the k-mesh. The density, the spin and orbital moments and the elements' shares have a Gaussian smearing of 0.1 eV. The PAW data and the cutoff, of 561 eV, are the defaults of the DFT code."]}, "run_times": {"this_property": ["r²SCAN single point (13 atoms, 360 k-points, spin-polarised): 41 s on 8 vCPUs (Intel Xeon).", "NumPy and SciPy, dipolar sum over the spin density: 6 s on 8 vCPUs (Intel Xeon).", "r²SCAN single point with force-theorem magnetic anisotropy, continued from the converged state (13 atoms, 360 k-points, 2,880-point k-mesh for the non-self-consistent bands, spin-polarised): 5.8 min on 8 vCPUs (Intel Xeon).", "Together these used 52 vCPU-minutes."]}}